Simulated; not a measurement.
{"material": "amorphous AlN", "defect": "Al vacancy", "method": "These results are calculated by density functional theory, in the hybrid HSE06 unless a key names another functional. The film is modelled by 6 periodic cells, with no surface, which were chosen from 12 for a low energy and a wide gap. First the learned potential PET-MAD-S 1.6 quenched them from the melt at about 100 K/ps, with springs to keep hot anions from pairing. r²SCAN then aged each by keeping whichever of over 100 local disturbances lowered it, and r²SCAN+rVV10 relaxed it to zero stress. Plain r²SCAN then relaxed its atoms once more. Each site is a random Al atom of a cell. The film only relaxes about the defect, and isn't melted or annealed with it. The search can move the defect by a bond or more, and to another place at each charge. Our plane-wave PAW DFT code relaxed each charge at fixed volume and spin, first in r²SCAN (500 eV) from distorted starts and from the neighbouring charges' structures, and then in HSE06 (450 eV) from the best of those, at the k-point (¼, ¼, ¼), with Γ too for the band edges. Spin–orbit coupling and zero-point motion are left out. Charged cells have Kumagai and Oba's correction, and vertical levels that of Gake et al., both in our own code, with the film's dielectric constants from perturbation theory in r²SCAN, at Γ in one to three of its cells.", "known_error": "In our tests, mostly on vacancies, H and main-group guests in oxides and nitrides, a site's thermodynamic level in HSE06 moved by 0.05 eV in VASP at the same structures (root mean square), by 0.2 in a cell four times as large, and by 0.2 with 60% more starts, which moved a mean of six sites by 0.1. Most hardly moved, and a few by 1 eV or more. Those starts moved HSE06's vertical levels by 0.4 eV, and formation energies in both HSE06 and r²SCAN by 0.2, apart from two sites in Si₃N₄. Where we compared them, HSE06's gaps of such cells lay from about 1.5 eV under measured ones (SiO₂ and AlN) to about 1 over (Nb₂O₅), so whether a level near an edge is in a real film's gap isn't settled.", "check_against_measurements": "We found no measured level of an identified defect in an amorphous nitride. In HSE06, eleven vertical levels in amorphous oxides were 0.9 eV from measured absorption, photoemission and detrapping energies (root mean square), which misses our bar of 0.6, though an absorption also has the attraction that these leave out. The error in a change was 1.2 eV, against 2.1 for predicting none. HSE06's thermodynamic levels in two silicate glasses failed against redox potentials in melts: under 80% of pairs were in order, and changes were worse than predicting none. A melt compensates each charge and these cells don't, and the errors follow the defect's charge, by about 1 eV for each unit.", "warnings": [], "definitions": "A level is the Fermi level at which two relaxed charges are equal in energy, whatever barrier lies between them. A vertical level keeps the atoms of its first charge, and has no attraction between electron and hole. Each method's edges are its own highest filled and lowest empty levels of the same cell with nothing added. They can be tail states, and they and the film's own traps can lie on the miscoordinated atoms that a fast quench leaves. U is the level at which a charge gains an electron less that at which it loses one. It is given only at sites where every carrier is on or beside the defect, so its mean needn't be the difference of the mean levels. A carrier counts as spread if under about half of it lies in a sphere of 15 atoms' volume. So small a cell can't hold a shallow, hydrogen-like state. A state with no unpaired electron is spin-restricted. Each method has its own state of each charge, which is the lowest that it found, except that one with a spread carrier has to be 0.7 eV lower to count, and one with a carrier trapped elsewhere 0.5 eV. Charges that weren't tried can be lower, as the film itself can trap further carriers. A bond is any contact within 0.45 Å of the covalent radii's sum that no third atom bridges at over 80°. Formation energies have the Fermi level at the method's own valence edge, and exchange atoms with fcc Al. They leave out what the glass itself gained, where undoing the defect shows a gain.", "charges_tried": ["−1", "−2", "−3"], "sites": 6, "levels": [{"charges": "−1/−2", "above_valence_edge_in_hse06_ev": {"mean": 1.46, "standard_deviation": 0.8, "sites": 6}, "below_conduction_edge_in_hse06_ev": {"mean": 2.06, "standard_deviation": 0.78, "sites": 6}, "above_valence_edge_by_site_in_hse06_ev": [1.43, 1.02, 1.08, 2.63, 2.15, 0.45], "above_valence_edge_where_all_carriers_are_on_or_beside_the_defect_in_hse06_ev": {"mean": 1.54, "standard_deviation": 0.87, "sites": 5}, "above_valence_edge_in_r2scan_ev": {"mean": 0.87, "standard_deviation": 0.66, "sites": 6}, "notes_on_hse06": ["At 1 of the 6 sites a carrier lies mainly on the film's atoms beyond the defect's first neighbours at charge −1 and −2, in a trap that the film has anyway or that the defect made, or the defect has moved."]}, {"charges": "−2/−3", "above_valence_edge_in_hse06_ev": {"mean": 1.73, "standard_deviation": 0.36, "sites": 6}, "below_conduction_edge_in_hse06_ev": {"mean": 1.79, "standard_deviation": 0.36, "sites": 6}, "above_valence_edge_by_site_in_hse06_ev": [2.0, 2.06, 1.27, 1.59, 2.07, 1.38], "above_valence_edge_where_all_carriers_are_on_or_beside_the_defect_in_hse06_ev": {"mean": 1.82, "standard_deviation": 0.32, "sites": 5}, "above_valence_edge_in_r2scan_ev": {"mean": 1.22, "standard_deviation": 0.36, "sites": 6}, "notes_on_hse06": ["At 1 of the 6 sites a carrier lies mainly on the film's atoms beyond the defect's first neighbours at charge −2, in a trap that the film has anyway or that the defect made, or the defect has moved."]}, {"charges": "−1/−3", "above_valence_edge_in_hse06_ev": {"mean": 1.6, "standard_deviation": 0.49, "sites": 6}, "below_conduction_edge_in_hse06_ev": {"mean": 1.92, "standard_deviation": 0.47, "sites": 6}, "above_valence_edge_by_site_in_hse06_ev": [1.72, 1.54, 1.18, 2.11, 2.11, 0.92], "above_valence_edge_where_all_carriers_are_on_or_beside_the_defect_in_hse06_ev": {"mean": 1.68, "standard_deviation": 0.49, "sites": 5}, "above_valence_edge_in_r2scan_ev": {"mean": 1.05, "standard_deviation": 0.41, "sites": 6}, "notes_on_hse06": ["At 1 of the 6 sites a carrier lies mainly on the film's atoms beyond the defect's first neighbours at charge −1, in a trap that the film has anyway or that the defect made, or the defect has moved."]}], "vertical_levels": [{"from_charge": "−1", "to_charge": "−2", "above_valence_edge_in_hse06_ev": {"mean": 2.14, "standard_deviation": 0.19, "sites": 2}, "below_conduction_edge_in_hse06_ev": {"mean": 1.46, "standard_deviation": 0.02, "sites": 2}, "above_valence_edge_by_site_in_hse06_ev": [2.28, 2.01, null, null, null, null], "notes_on_hse06": ["At 4 of the 6 sites there is no value, as a carrier lay away from the defect, the orbital nearest the gap wasn't the defect's, the changed state wasn't found on it, or a calculation failed. The mean leaves such sites out."]}, {"from_charge": "−2", "to_charge": "−1", "above_valence_edge_in_hse06_ev": {"mean": 0.71, "sites": 1}, "below_conduction_edge_in_hse06_ev": {"mean": 2.68, "sites": 1}, "above_valence_edge_by_site_in_hse06_ev": [null, null, null, null, 0.71, null], "notes_on_hse06": ["At 5 of the 6 sites there is no value, as a carrier lay away from the defect, the orbital nearest the gap wasn't the defect's, the changed state wasn't found on it, or a calculation failed. The mean leaves such sites out."]}, {"from_charge": "−2", "to_charge": "−3", "above_valence_edge_in_hse06_ev": {"mean": 2.85, "standard_deviation": 0.35, "sites": 5}, "below_conduction_edge_in_hse06_ev": {"mean": 0.68, "standard_deviation": 0.41, "sites": 5}, "above_valence_edge_by_site_in_hse06_ev": [3.04, 2.87, null, 2.44, 3.33, 2.59], "notes_on_hse06": ["At 1 of the 6 sites there is no value, as a carrier lay away from the defect, the orbital nearest the gap wasn't the defect's, the changed state wasn't found on it, or a calculation failed. The mean leaves such sites out."]}, {"from_charge": "−3", "to_charge": "−2", "above_valence_edge_in_hse06_ev": {"mean": 1.0, "standard_deviation": 0.27, "sites": 5}, "below_conduction_edge_in_hse06_ev": {"mean": 2.53, "standard_deviation": 0.3, "sites": 5}, "above_valence_edge_by_site_in_hse06_ev": [1.15, 1.26, null, 0.77, 1.16, 0.65], "notes_on_hse06": ["At 1 of the 6 sites there is no value, as a carrier lay away from the defect, the orbital nearest the gap wasn't the defect's, the changed state wasn't found on it, or a calculation failed. The mean leaves such sites out."]}], "u_by_charge_in_hse06_ev": {"−2": {"mean": 0.29, "standard_deviation": 0.86, "sites": 5}}, "states_in_hse06": [{"charge": "−1", "sites_by_where_its_carriers_lie": {"on or beside the defect": 5, "some trapped elsewhere in the film": 1}, "sites_where_it_is_the_lowest_of_the_charges_tried_somewhere_in_the_gap": 6, "sites_by_unpaired_electrons": {"0": 4, "2": 2}, "sites_by_element_with_most_spin": {"N": 2}, "sites_with_a_new_bond_between_anions": {"N–N": 4}, "formation_energy_in_r2scan_ev": {"mean": 6.79, "standard_deviation": 0.98, "sites": 6}}, {"charge": "−2", "sites_by_where_its_carriers_lie": {"on or beside the defect": 5, "some trapped elsewhere in the film": 1}, "sites_where_it_is_the_lowest_of_the_charges_tried_somewhere_in_the_gap": 4, "sites_by_unpaired_electrons": {"1": 6}, "sites_by_element_with_most_spin": {"N": 6}, "formation_energy_in_r2scan_ev": {"mean": 7.66, "standard_deviation": 0.81, "sites": 6}}, {"charge": "−3", "sites_where_it_is_the_lowest_of_the_charges_tried_somewhere_in_the_gap": 6, "sites_by_unpaired_electrons": {"0": 6}, "formation_energy_in_r2scan_ev": {"mean": 8.88, "standard_deviation": 1.05, "sites": 6}}], "film": {"cells": 6, "atoms_in_a_cell": {"Al": 54, "N": 54}, "atoms_of_all_its_cells_by_number_of_bonds_in_r2scan": {"Al": {"3": 6, "4": 301, "5": 17}, "N": {"3": 14, "4": 291, "5": 19}}, "density_in_r2scan_rvv10_g_per_cm3": 3.12, "static_dielectric_constant_in_r2scan": 9.81, "electronic_dielectric_constant_in_r2scan": 4.37, "gap_in_hse06_ev": 3.52, "gap_in_r2scan_ev": 2.77, "cells_found_to_trap_one_hole_stably_with_nothing_added_in_hse06": "6 of 6", "level_of_that_hole_above_valence_edge_in_hse06_ev": {"mean": 0.6, "standard_deviation": 0.09, "sites": 6}, "cells_found_to_trap_one_electron_stably_with_nothing_added_in_hse06": "5 of 6", "level_of_that_electron_above_valence_edge_in_hse06_ev": {"mean": 3.32, "standard_deviation": 0.23, "sites": 6}}, "run_times": ["a batch of r²SCAN relaxations in our DFT code, 101 runs (107 to 108 atoms): 9 to 446 s each on 16 vCPUs (AMD EPYC, Intel Xeon).", "a batch of r²SCAN single points in our DFT code, 6 runs (108 atoms): 7 to 10 s each on 16 vCPUs (AMD EPYC).", "a batch of HSE06 relaxations in our DFT code, 41 runs (107 to 108 atoms): 36 to 669 s each on 16 vCPUs (AMD EPYC, Intel Xeon).", "a batch of HSE06 single points in our DFT code, 11 runs (107 to 108 atoms): 16 to 370 s each on 16 vCPUs (AMD EPYC)."]}